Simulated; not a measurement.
{"formula": "WO3", "space_group": "Pbcm", "property": "surface energy and band edges", "of": {"face": "(0 1 0)", "termination": "O, with W at 1.62 Å beneath it as cut"}, "method": {"name": "r²SCAN on a slab", "program": "dft"}, "notes": ["The cut parts a slightly buckled plane of atoms, and a face that ends in the whole plane can have very different values.", "The cut breaks 6.9 W–O (1.78 Å) bonds per nm², for the two new faces together.", "The slab is bare and stoichiometric. A learned potential (PET-OMat) chose its cut and starting positions, from which r²SCAN relaxed it.", "The values leave out spin–orbit coupling.", "The remaining notes are on the crystal's structure and ground state.", "The gap in r²SCAN is typically 20 to 30% too narrow, by our tests."], "caution": "Some of these results are doubtful; see the notes after them.", "structure": {"cell": {"a": 3.907, "b": 7.673, "c": 7.45}, "sites": [["W", "4d", 0.0608, 0.0298, 0.25], ["O", "4a", 0, 0, 0], ["O", "4d", 0.0076, 0.2598, 0.25], ["O", "4d", 0.4906, 0.5132, 0.25]], "relaxed_in": "r²SCAN", "starting_structure": "a calculated one from the Materials Project", "slab": {"atoms": 32, "thickness_A": 15.3, "surface_cell": {"a": 3.91, "b": 7.45, "gamma": 90.0}}}, "values": {"surface_energy_J_per_m2": null, "ionisation_energy_eV": null, "electron_affinity_eV": null}, "ground_state": {"method": "r²SCAN", "program": "dft", "energy_above_hull_meV_per_atom": 0, "magnetic_order": "none"}, "notes_on_the_results": {"notes": ["More than 3.5 Å below the face, neighbouring atoms move 0.5 Å against each other as the slab relaxes, so it may no longer be a piece of this crystal. So its figures are unreliable, and none is given as a value."], "on_the_method": {"known_error": "None applies, since it gives no value."}}, "run_times": {"this_property": ["The learned potential PET-OMat, first guess at the structure, which DFT may not use (16 atoms): 7 s on 4 vCPUs (AMD EPYC).", "The learned potential PET-OMat, screening and relaxations of candidate slabs, 3 runs (at most 128 atoms): from 2.1 min (1 face) to 13 min (12 faces) on 16 vCPUs (Intel Xeon), summing to 23 min.", "r²SCAN relaxation in a fixed cell, 5 runs (cell with vacuum): from 21 s (32 atoms, 15 k-points, 8 steps) to 1.9 min (96 atoms, 6 k-points, 8 steps) on 16 vCPUs (Intel Xeon), summing to 3.8 min.", "r²SCAN single point, 6 runs: from 4 s (16 atoms, 63 k-points) to 18 s (32 atoms, 18 k-points, cell with vacuum) on 4 vCPUs (AMD EPYC), summing to 61 s.", "r²SCAN single point, 3 runs (9 k-points, cell with vacuum): from 12 s (80 atoms) to 80 s (96 atoms) on 16 vCPUs, summing to 1.8 min.", "r²SCAN single point with band energies, 2 runs (9 k-points, bands at 16 k-points, cell with vacuum): 56 s (80 atoms) and 78 s (96 atoms) on 16 vCPUs.", "r²SCAN single point with band energies, 2 runs (16 atoms, bands at 1 k-point): 5 s (54 k-points) and 5 s (32 k-points) on 4 vCPUs (AMD EPYC).", "HSE06 single point with band energies (16 atoms, 54 k-points, bands at 1 k-point): 23 s on 16 vCPUs (Intel Xeon).", "HSE06 single point (48 atoms, 4 k-points, cell with vacuum): 55 s on 16 vCPUs (Intel Xeon).", "Together these used 8.7 vCPU-hours.", "These runs were for 3 cuts of its faces together."]}}